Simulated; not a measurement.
{"formula": "AgNbS3", "space_group": "Cmcm", "property": "band gap", "method": {"name": "HSE06, without phonons or spin–orbit coupling, but for the values that name the coupling", "program": "dft", "known_error": "In our tests on nine compounds of Cu with an early transition metal, HSE06 was usually too wide, by 0.3 eV on average, and in two such oxides of Ag it was within 0.25."}, "notes": ["The change that spin–orbit coupling makes to the gap is from HSE06 made self-consistent with it.", "Coordinates of k are in the reciprocal axes of the conventional cell.", "The remaining notes are on the crystal's structure and ground state.", "r²SCAN puts Cu's and Ag's filled d levels too high, so such a compound's gap is typically 0.6 to 1.1 eV too narrow, and can close."], "structure": {"cell": {"a": 3.393, "b": 14.121, "c": 7.798}, "sites": [["Ag", "4a", 0, 0, 0], ["Nb", "4c", 0, 0.2629, 0.25], ["S", "4c", 0, 0.8977, 0.25], ["S", "8f", 0, 0.3269, 0.5703]], "relaxed_in": "r²SCAN", "starting_structure": "a calculated one from the Open Quantum Materials Database"}, "values": {"band_gap_eV": 0.28, "gap_type": "indirect", "valence_top_at": "zone-boundary point k = (0, 1, 0)", "conduction_bottom_at": "Γ", "least_direct_gap_eV": 0.63, "least_direct_gap_at": "Γ", "band_gap_with_spin_orbit_eV": 0.28, "least_direct_gap_with_spin_orbit_eV": 0.63}, "ground_state": {"method": "r²SCAN", "program": "dft", "energy_above_hull_meV_per_atom": 2, "band_gap_eV": 0.0, "magnetic_order": "none"}, "run_times": {"this_property": ["HSE06 single point with band energies, 4 runs (10 atoms): from 18 s (80 k-points, bands at 1 k-point) to 28 s (81 k-points, bands at 1 k-point) on 16 vCPUs (AMD EPYC), summing to 1.7 min.", "HSE06 single point, 2 runs (10 atoms): 27 s (80 k-points) and 34 s (81 k-points) on 16 vCPUs (AMD EPYC).", "r²SCAN+SOC single point with band energies (10 atoms, 160 k-points, with a search for the band edges over many further k-points): 11 s on 16 vCPUs (AMD EPYC).", "HSE06+SOC single point with band energies, 2 runs (10 atoms, 81 k-points): 3.6 min (bands at 1 k-point) and 4.3 min (bands at 5 k-points) on 16 vCPUs (AMD EPYC).", "Together these used 2.9 vCPU-hours."]}}